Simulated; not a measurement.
{"formula": "Mg2Pd5Ag", "space_group": "I4/mmm", "property": "plasma frequency and Fermi velocity", "method": {"name": "r²SCAN", "program": "The DFT code and BoltzTraP2 26.3.1", "known_error": "In our tests on 28 metals, its plasma frequencies missed the measured ones by 13% in the median and were mostly too high, most of all in the magnets Fe and FeSn, at 1.7 and 2.6 times the measured."}, "notes": ["BoltzTraP2 interpolated the bands from 405 irreducible k-points. The sums over the Fermi surface are at 300 K, without spin–orbit coupling. The plasma frequency is Drude's, unscreened. All electrons are taken to have one mean free path λ, which isn't calculated. Correlations that make electrons heavier are left out."], "values": {"plasma_frequency_eV": 5.21, "rms_fermi_velocity_1e5_m_per_s": 4.76, "resistivity_times_mean_free_path_1e-16_ohm_m2": 10.4, "lowest_plasma_frequency_eV": 5.2, "highest_plasma_frequency_eV": 5.22, "resistivity_times_mean_free_path_along_best_axis_1e-16_ohm_m2": 10.1, "resistivity_times_mean_free_path_along_worst_axis_1e-16_ohm_m2": 11.1}, "structure": {"cell": {"a": 5.69, "c": 7.659}, "sites": [["Mg", "4c", 0, 0.5, 0], ["Pd", "2a", 0, 0, 0], ["Pd", "8f", 0.25, 0.25, 0.25], ["Ag", "2b", 0, 0, 0.5]], "relaxed_in": "r²SCAN", "starting_structure": "a calculated one from the Alexandria database"}, "ground_state": {"method": "r²SCAN", "program": "dft", "energy_above_hull_meV_per_atom": 19, "magnetic_order": "none"}, "notes_on_the_results": {"notes": ["The plasma frequency is 5.22 eV in the ab plane and 5.20 along c, with a root mean square of 5.21. On their own k-mesh, these sums have 0.71 states per eV and atom at the Fermi level.", "The resistivity times λ is 10.1 × 10⁻¹⁶ Ω m² in the ab plane and 11.1 along c, with a harmonic mean of 10.4."]}, "run_times": {"this_property": ["r²SCAN single point with band energies, 2 runs (8 atoms, 7×7×7 k-mesh): 11 s (bands at 66 k-points) and 19 s (bands at 150 k-points) on 4 vCPUs (AMD EPYC).", "r²SCAN single point with band energies, 3 runs (8 atoms, 7×7×7 k-mesh): from 12 s (bands at 320 k-points) to 14 s (bands at 405 k-points) on 16 vCPUs (AMD EPYC), summing to 38 s.", "BoltzTraP2, band interpolation and Boltzmann transport, 3 runs (8 atoms, 7 bands): from 10 s (66 irreducible k-points) to 13 s (405 irreducible k-points) on 4 vCPUs (AMD EPYC), summing to 36 s.", "Together these used 15 vCPU-minutes."]}}